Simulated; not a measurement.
{"formula": "V5MoFe4", "space_group": "P4/mmm", "property": "orbital make-up of the electronic states", "method": {"name": "r²SCAN, with Löwdin's projections of the states", "program": "our DFT code", "known_error": "In our tests on 61 crystals, our DFT code and VASP agreed within 0.05 eV on a centre and 1 point on a share nine times in ten, but another choice of orbitals often changes a share by 10 to 60% of itself, and typically moves a centre by 0.1 eV, or by 0.3 for an early metal's d and 0.7 for a metal's p."}, "notes": ["Our DFT code projects the states on free atoms' orbitals, made orthogonal by Löwdin's method, and our own script averages over energy, so counts and shares are approximate.", "A shell's centre is the mean energy of the middle 80% of its filled states, over all its element's atoms, and its marks are the means around their 10% and 90% points. Its count includes its share of the bonds, so a formally empty shell has one too.", "Energies are from the Fermi level, and states are counted down to −12 eV, or −17 for V 3d and Mo 4d. A shell may have gaps between its marks, so its centre is a mean and needn't be a level. Weight in a distant band can pull a mark far out, and the centre too.", "Densities of states are of both spins, and are converged to about 5%, except beside narrow peaks and in dips. Those at the Fermi level are averaged over about 0.1 eV, so beside a steep edge they take in its tail.", "The rest of the states lies in shells that aren't named, such as most elements' outer s, or in no orbital, as between the atoms. Most metals' empty p shells aren't projected on, so their neighbours' counts and shares take in part of that weight.", "The remaining notes are on the crystal's structure and ground state.", "r²SCAN puts the magnetic metals Cr, Fe and Co too low in energy beside many of their compounds, so one that has been made can seem unstable, most of all where that element is among its competing phases.", "r²SCAN can give a metal moments that are too large, or that the real one lacks, and can choose the wrong order.", "r²SCAN's large moments on V made several metals' volumes over 5% too large in our tests."], "values": {"filled_shells": {"V 3d": {"electrons_per_atom": 3.9, "centre_eV": -2.21, "lower_mark_eV": -4.1, "upper_mark_eV": -0.6}, "Mo 4d": {"electrons_per_atom": 5.4, "centre_eV": -2.49, "lower_mark_eV": -4.2, "upper_mark_eV": -0.8}, "Fe 3d": {"electrons_per_atom": 6.7, "centre_eV": -3.07, "lower_mark_eV": -4.5, "upper_mark_eV": -1.2}}, "states_at_the_fermi_level_per_eV_per_atom": 0.68, "mean_states_per_eV_per_atom_in_ranges_from_the_fermi_level": {"−1.5 to 0 eV": 0.89, "−0.3 to 0 eV": 0.68, "0 to 0.3 eV": 0.82, "0 to 1.5 eV": 1.28}, "shares_at_the_fermi_level_percent": {"V 3d": 56, "Fe 3d": 24, "Mo 4d": 4, "the rest": 16}, "states_at_the_fermi_level_per_eV_per_atom_of_its_element": {"V 3d": 0.76, "Mo 4d": 0.28, "Fe 3d": 0.41}}, "structure": {"cell": {"a": 2.981, "c": 14.743}, "sites": [["V", "1a", 0, 0, 0], ["V", "2g", 0, 0, 0.1983], ["V", "2g", 0, 0, 0.3965], ["Mo", "1d", 0.5, 0.5, 0.5], ["Fe", "2h", 0.5, 0.5, 0.0998], ["Fe", "2h", 0.5, 0.5, 0.2973]], "relaxed_in": "r²SCAN", "starting_structure": "a calculated one from the Alexandria database"}, "ground_state": {"method": "r²SCAN", "program": "our DFT code", "energy_above_hull_meV_per_atom": 57, "magnetic_order": "ferrimagnetic"}, "notes_on_the_results": {"notes": ["Within 1.5 eV of the Fermi level the density of states, per eV and atom and averaged over about 0.1 eV, is highest (1.82) at the upper end of that range. Within 1.5 eV of the Fermi level it is lowest (0.57) at −0.45 eV."]}, "run_times": {"this_property": ["Our DFT code, r²SCAN single point with density of states (10 atoms, 432 k-points, 2,420-point k-mesh for the density of states, spin-polarised): 61 s on 16 vCPUs (AMD EPYC)."]}}